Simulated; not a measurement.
{"molecule": "Ru(C2H4)", "what": "The cross section and rate for the ionisation of (ethylene)ruthenium by electrons, with its polarisability, in the gas", "formula": "C2H4Ru", "ligands": {"C2H4": "ethylene"}, "about": "Each species is calculated as one molecule in vacuum, in its lowest form found. Molecules are chosen to fill series, and some have never been made.", "series": ["The ions of M(C2H4), in the gas", "The ions of RuL (L neutral), in the gas", "The ions of Ru(C2H4)(CO)ₙ, in the gas"], "method": {"structure": "The lowest form found of the neutral, a triplet, from starts that the learned potential OrbMol-v2 proposed. It was relaxed in ωB97X-D3(BJ), in PySCF.", "cross_section": "The binary-encounter-Bethe (BEB) model of Kim and Rudd (Phys. Rev. A 50, 3954), a formula with no fitted constant, on the binding and kinetic energies of Hartree–Fock orbitals from PySCF 2.15.1. Those are in def2-TZVP. The level with the largest share (98%) of the orbital that ωB97X-D3(BJ)'s ion lacks is moved to ωB97M-V's vertical ionisation energy, as is any that lies above that, and the others keep Hartree–Fock's energies, which are often too deep. The rates depend strongly on those levels, so they're rougher than the peak. It's the total over all the ions that a collision gives, but leaves out excitation followed by autoionisation. Orbitals of like energies are listed together. Atoms beyond Ne have that basis uncontracted, and SBKJC core potentials, after Huo and Kim (Chem. Phys. Lett. 319, 576). Ionisation from those cores is left out.", "on_G₀W₀'s_levels": "The same sum, on ωB97X-D3(BJ)'s orbitals in that basis, with their binding energies from PySCF's G₀W₀ (density-fitted, by analytic continuation), and with no level moved. Each estimates a band of the photoelectron spectrum, without spin–orbit coupling, though beyond about 20 eV a real band often breaks up into satellites. Levels that DFT puts deeper than 40 eV only keep DFT's energies, and are marked so. A level's make-up is Löwdin's, in the free atoms' orbitals. Each spin has levels of its own, which only roughly stand for the ion's multiplets.", "dipole_and_polarisability": "ωB97M-V without its VV10 term, in PySCF, with all electrons in x2c-TZVPPall and diffuse functions. The polarisability is the electronic part alone, from the dipole in small static fields."}, "checks_against_measurements": ["On 1 measured peak cross section of a transition metal's compound, BEB on Hartree–Fock's levels is off by 0.30 Å² (2.0%), but that is too few to judge. BEB on G₀W₀'s levels is off by 9.7%.", "The rates, and the cross sections away from the peak, aren't checked.", "On 23 measured first photoelectron bands of transition metals' compounds (mostly closed shells), G₀W₀ is off by a mean of 0.25 eV (2.6%) and at most 0.7 eV, which passes the limit of 5% that was set beforehand. Their deeper levels aren't checked.", "On 16 measured polarisabilities (of hydrides, halides, three metallocenes and OsO4), ωB97M-V is off by a mean of 0.31 Å³ (3.6%), which passes the limit of 6% that was set beforehand, as do its trends. It had no case like this one, so this counts as unchecked."], "vertical_ionisation_energy_eV": {"ωB97M-V": 6.94, "PBE0-D3(BJ)": 6.9, "r²SCAN-D4": 6.97, "B2GP-PLYP-D3(BJ)": 6.96, "CCSD(T)": 6.9}, "Hartree–Fock_orbitals_[binding_eV,kinetic_eV,electrons]": [[7.8, 33.0, 1], [7.9, 41.0, 1], [8.3, 64.7, 1, "moved to the ionisation energy"], [8.4, 63.8, 1], [9.8, 65.4, 2], [10.4, 60.3, 1], [10.7, 64.7, 1], [10.8, 53.8, 1], [11.0, 31.8, 1], [12.9, 27.8, 1], [13.0, 30.6, 1], [15.1, 34.0, 2], [16.3, 25.1, 2], [20.6, 33.2, 1], [21.2, 34.0, 1], [26.7, 38.7, 2], [55.2, 59.7, 3], [60.1, 59.3, 3], [82.9, 37.1, 1], [86.9, 36.8, 1], [304.3, 435.9, 4]], "BEB_cross_section_Å²": {"8 eV": 0.136, "10 eV": 0.888, "12 eV": 1.98, "15 eV": 3.73, "20 eV": 6.42, "30 eV": 9.85, "50 eV": 12.3, "70 eV": 12.7, "100 eV": 12.2, "200 eV": 9.68, "500 eV": 5.69, "1000 eV": 3.45}, "its_peak": {"eV": 68, "Å²": 12.7}, "BEB_rate_coefficient_for_Maxwellian_electrons_m³_per_s": {"kT = 2 eV": {"value": 1.1e-15, "with_the_methods'_highest_and_lowest_ionisation_energies": [1.1e-15, 1.1e-15]}, "kT = 3 eV": {"value": 5.8e-15, "with_the_methods'_highest_and_lowest_ionisation_energies": [5.8e-15, 5.8e-15]}, "kT = 5 eV": {"value": 2.7e-14, "with_the_methods'_highest_and_lowest_ionisation_energies": [2.7e-14, 2.7e-14]}, "kT = 10 eV": {"value": 1.1e-13, "with_the_methods'_highest_and_lowest_ionisation_energies": [1.1e-13, 1.1e-13]}}, "on_G₀W₀'s_levels": {"G₀W₀_levels_[binding_eV,kinetic_eV,electrons,make-up]": [[6.7, 63.2, 1, "97% Ru 4d"], [6.8, 62.5, 1, "95% Ru 4d"], [7.3, 47.5, 1, "59% Ru 4d, 23% C 2p"], [7.7, 64.3, 2, "96% Ru 4d"], [8.1, 50.7, 1, "65% Ru 4d, 31% C 2p"], [8.3, 65.6, 1, "96% Ru 4d"], [8.8, 54.2, 1, "72% Ru 4d, 24% C 2p"], [10.0, 33.1, 1, "85% C 2p"], [10.1, 39.0, 1, "73% C 2p, 22% Ru 4d"], [12.3, 28.7, 2, "50% C 2p, 46% H 1s"], [14.0, 34.0, 2, "64% C 2p, 24% H 1s"], [15.2, 25.3, 2, "64% C 2p, 28% H 1s"], [18.8, 34.6, 2, "36% C 2s, 35% H 1s"], [23.2, 39.6, 2, "62% C 2s, 22% H 1s"], [49.9, 60.0, 3, "99% Ru 4p", "DFT's"], [51.6, 59.9, 3, "99% Ru 4p", "DFT's"], [73.5, 37.3, 1, "98% Ru 4s", "DFT's"], [75.0, 37.2, 1, "98% Ru 4s", "DFT's"], [278.8, 435.5, 4, "99% C 1s", "DFT's"]], "BEB_cross_section_Å²": {"8 eV": 0.378, "10 eV": 1.66, "12 eV": 3.13, "15 eV": 5.27, "20 eV": 8.38, "30 eV": 12.2, "50 eV": 14.7, "70 eV": 15.0, "100 eV": 14.4, "200 eV": 11.2, "500 eV": 6.55, "1000 eV": 3.96}, "its_peak": {"eV": 66, "Å²": 15.1}, "BEB_rate_coefficient_for_Maxwellian_electrons_m³_per_s": {"kT = 2 eV": 1.8e-15, "kT = 3 eV": 8.8e-15, "kT = 5 eV": 3.8e-14, "kT = 10 eV": 1.4e-13}, "agreement": "Its first level, at 6.67 eV, is 4% below ωB97M-V's vertical ionisation energy without its spin–orbit shift. Its peak is 19% above that on Hartree–Fock's levels, and its rate at kT = 3 eV is 52% above theirs."}, "in_ωB97M-V": {"dipole_moment_D": 2.01, "mean_polarisability_Å³": 9.86}, "atoms_in_ωB97X-D3(BJ)_Å": "Ru 0.000 0.000 0.000; C -0.177 0.332 -2.011; C 1.201 0.287 -1.631; H -0.610 -0.510 -2.551; H -0.634 1.291 -2.252; H 1.798 -0.588 -1.888; H 1.775 1.213 -1.589", "run_times": ["ωB97X-D3(BJ) relaxations of a neutral species, with its vibrations, and its single points in four functionals and with spin–orbit coupling, and its ions at that structure, its Hartree–Fock orbitals and its dipole in small fields, in PySCF (7 atoms): 1,022 s on 4 vCPUs (Intel Xeon).", "ωB97X-D3(BJ) single points of a neutral and its cation, with the neutral's Hartree–Fock orbitals and G0W0 levels, in PySCF (7 atoms): 46 s on 4 vCPUs (Intel Xeon)."]}